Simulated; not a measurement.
{"formula": "Rb4AuBrCl2", "space_group": "I4/mmm", "property": "orbital make-up of the electronic states", "method": {"name": "r²SCAN+rVV10, with Löwdin's projections of the states", "program": "our DFT code", "known_error": "In our tests on 61 crystals, our DFT code and VASP agreed within 0.05 eV on a centre and 1 point on a share nine times in ten, but another choice of orbitals often changes a share by 10 to 60% of itself, and typically moves a centre by 0.1 eV, or by 0.3 for an early metal's d and 0.7 for a metal's p."}, "notes": ["Our DFT code projects the states on free atoms' orbitals, made orthogonal by Löwdin's method, and our own script averages over energy, so counts and shares are approximate.", "A shell's centre is the mean energy of the middle 80% of its filled states, over all its element's atoms, and its marks are the means around their 10% and 90% points. Its count includes its share of the bonds, so a formally empty shell has one too.", "Energies are from the valence-band top, and states are counted down to −12 eV, or −17 for Rb 4p, Br 4p and Cl 3p. A shell may have gaps between its marks, so its centre is a mean and needn't be a level. Weight in a distant band can pull a mark far out, and the centre too.", "The shares of the highest filled and the lowest empty state are means over any states that are degenerate with them. Those within 0.3 eV can differ, since a flatter band nearby can outweigh that state.", "These states are calculated without spin–orbit coupling, which would split Au 5d, Br 4p and Rb 4p.", "The remaining notes are on the crystal's structure and ground state.", "In our tests on compounds of Rh, Ir, Pd, Pt or Au with oxygen or a halogen, the gap in r²SCAN+rVV10 was typically 30 to 50% narrower than HSE06's, which may itself be too wide.", "With spin–orbit coupling a gap in r²SCAN+rVV10 is usually too narrow, so it needn't be nearer the real one than the gap without."], "caution": "Some of these results are doubtful; see the notes after them.", "values": {"filled_shells": {"Rb 4p": {"electrons_per_atom": 6.0, "centre_eV": -9.68, "lower_mark_eV": -9.8, "upper_mark_eV": -9.6}, "Au 5d": {"electrons_per_atom": 10.0, "centre_eV": -1.2, "lower_mark_eV": -1.3, "upper_mark_eV": -1.1}, "Br 4p": {"electrons_per_atom": 5.8, "centre_eV": -1.54, "lower_mark_eV": -1.9, "upper_mark_eV": -1.3}, "Cl 3p": {"electrons_per_atom": 5.8, "centre_eV": -1.63, "lower_mark_eV": -1.9, "upper_mark_eV": -1.4}}, "shares_within_0.3_eV_of_the_valence_band_top_percent": {"Br 4p": 3, "Cl 3p": 3, "Au 5d": 1, "the rest": 92}, "shares_within_0.3_eV_of_the_conduction_band_bottom_percent": {"Cl 3p": 2, "Br 4p": 2, "the rest": 97}, "shares_of_the_highest_filled_state_percent": {"Cl 3p": 2, "Br 4p": 1, "Au 5d": 1, "the rest": 96}, "shares_of_the_lowest_empty_state_percent": {"Cl 3p": 3, "the rest": 97}}, "structure": {"cell": {"a": 6.704, "c": 13.417}, "sites": [["Rb", "4c", 0, 0.5, 0], ["Rb", "4e", 0, 0, 0.2506], ["Au", "2a", 0, 0, 0], ["Br", "2b", 0, 0, 0.5], ["Cl", "4d", 0, 0.5, 0.25]], "relaxed_in": "r²SCAN+rVV10", "starting_structure": "a calculated one from the Alexandria database"}, "ground_state": {"method": "r²SCAN+rVV10", "program": "our DFT code", "energy_above_hull_meV_per_atom": 45, "magnetic_order": "none"}, "notes_on_the_results": {"notes": ["The highest energy at which Rb 4p holds most of the states is −9.55 eV, and the next band begins 7.45 eV above that.", "The rest of the states lies in shells that aren't named, such as most elements' outer s, or in no orbital, as between the atoms. At the valence-band top and conduction-band bottom it is so large that the named shells are a poor description. Most metals' empty p shells aren't projected on, so their neighbours' counts and shares take in part of that weight."]}, "run_times": {"this_property": ["Our DFT code, r²SCAN+rVV10 single point with density of states (8 atoms, 5×5×5 k-mesh, 10×10×10 k-mesh for the density of states): 26 s on 16 vCPUs (Intel Xeon)."]}}